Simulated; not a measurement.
{"formula": "Y3NiAg", "space_group": "C2/m", "property": "electric field gradients and quadrupole couplings", "method": {"name": "r²SCAN", "program": "our DFT code", "known_error": "In our tests on 74 crystals, none a known magnet or with a U, 83 quadrupole couplings lay typically 10% from the measured ones, but small ones can be far off, and in four salts with nearly degenerate d orbitals Fe's Mössbauer splittings were mostly 1.6 to 3 times too large."}, "notes": ["The gradients are for atoms at rest. Vzz is the tensor's principal value of largest size. A coupling is the size of eQVzz/h, for the isotope's tabulated quadrupole moment Q (Stone, IAEA, INDC(NDS)-0833, 2021). A site's number counts its element's sites in the structure's order.", "The gradient at Ni is less sure than the known error says. In our repeats of gradients over 0.3 × 10²¹ V/m² that passed our other checks, our DFT code's and VASP's sizes differed by over a quarter at 17 of 48 sites of Ni and 12 of 44 of Ir, against 4% of all others.", "The gradients are those of the magnetic state, whose order, uneven filling of the orbitals or slight distortion can give a site a gradient or an asymmetry that the structure's symmetry forbids. Where it makes a site's atoms differ, the largest is given. An NQR line leaves out the hyperfine field of that order, which would split it."], "caution": "Some of these results are doubtful; see the notes after them.", "values": {"sites": {"Y1": {"Vzz_1e21_V_per_m2": 9.05, "asymmetry": 0.19}, "Y2": {"Vzz_1e21_V_per_m2": 1.57, "asymmetry": 0.15}, "Y3": {"Vzz_1e21_V_per_m2": 3.96, "asymmetry": 0.32}, "Ni": {"Vzz_1e21_V_per_m2": 6.22, "asymmetry": 0.34, "Vzz_axis": "at 90° to its shortest bond (to Ni)", "isotope": "61Ni", "quadrupole_coupling_size_MHz": 24.4, "highest_NQR_line_MHz": 12.4}, "Ag": {"Vzz_1e21_V_per_m2": 4.54, "asymmetry": 0.71}}}, "structure": {"cell": {"a": 10.175, "b": 6.471, "c": 8.458, "beta": 117.22}, "sites": [["Y", "4i", 0.0327, 0, 0.2271], ["Y", "4i", 0.2891, 0, 0.6835], ["Y", "4i", 0.3199, 0, 0.126], ["Ni", "4g", 0, 0.3072, 0], ["Ag", "4h", 0, 0.286, 0.5]], "relaxed_in": "r²SCAN", "starting_structure": "a calculated one from the Alexandria database"}, "ground_state": {"method": "r²SCAN", "program": "our DFT code", "energy_above_hull_meV_per_atom": 64, "magnetic_order": "ferromagnetic", "kind_of_order_is_decided_in_this_method": false}, "notes_on_the_results": {"notes": ["By Löwdin's projections, Ni's d orbitals hold 8.87 electrons, and dxy + dx²−y² − (dxz + dyz)/2 − dz² is +0.03, with z along the axis of Vzz. These counts move charge from anions to cations, so they compare only between sites with like neighbours, and to about 0.03 electron. A positive imbalance makes Vzz more positive, but uneven p orbitals, which aren't counted, often outweigh it.", "At Y1, Y2, Y3 and Ag, a coarser mesh of k-points may change the gradient by up to a quarter, or by 0.04 × 10²¹ V/m² where it is small.", "The remaining notes are on the crystal's structure and ground state.", "The magnetic order is undecided, since a rougher run with opposed spins, which are slight within the atomic spheres, ended near or below parallel spins and wasn't followed up. DFT often gives a metal weak moments that the real one lacks, so this one's may not be real."]}, "run_times": {"this_property": ["Our DFT code, r²SCAN single point with electric field gradients, 2 runs (10 atoms, spin-polarised): 1.8 min (847 k-points) and 3.9 min (1,764 k-points) on 16 vCPUs (AMD EPYC).", "Our DFT code, r²SCAN single point (10 atoms, 384 k-points, spin-polarised): 81 s on 16 vCPUs (AMD EPYC).", "Together these used 1.9 vCPU-hours."]}}